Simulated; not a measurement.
{"formula": "K3NaRe2O9", "space_group": "P6_3/mmc", "property": "Bader charges", "method": {"name": "r²SCAN, with Bader's analysis of the density", "program": "our DFT code", "known_error": "In our tests on over 100 crystals, our DFT code's and VASP's mean charges of an element differed by 0.01 e in the median, and by about 0.3 e at most, in perchlorates, where our DFT code's match a calculation with all the electrons."}, "notes": ["Sites are numbered by element in the order of the structure's list, and are given only where an element's atoms differ by 0.05 e or more.", "A Bader charge is not an oxidation state: in a salt it's usually smaller, and in an alloy it also counts how the atoms share the space.", "Our own script averages the atoms' charges, and gives any maximum of the density on a bond between two like atoms of a non-metal or metalloid to those atoms.", "The values leave out spin–orbit coupling.", "The remaining notes are on the crystal's structure and ground state.", "The gap in r²SCAN is typically 20 to 30% too narrow, by our tests."], "values": {"mean_charges_e": {"K": 0.88, "Na": 0.89, "Re": 3.06, "O": -1.07}, "charges_of_unlike_sites_e": {"O1": -1.19, "O2": -1.01}, "mean_basin_volumes_Å3": {"K": 19.1, "Na": 7.8, "Re": 8.9, "O": 15.6}}, "structure": {"cell": {"a": 5.997, "c": 14.309}, "sites": [["K", "2b", 0, 0, 0.25], ["K", "4f", "1/3", "2/3", 0.1155], ["Na", "2a", 0, 0, 0], ["Re", "4f", "1/3", "2/3", 0.6488], ["O", "6h", 0.5298, 0.0596, 0.25], ["O", "12k", 0.1819, 0.3638, 0.5935]], "relaxed_in": "r²SCAN", "starting_structure": "a calculated one from the Materials Project"}, "ground_state": {"method": "r²SCAN", "program": "our DFT code", "energy_above_hull_meV_per_atom": 0, "magnetic_order": "none"}, "run_times": {"this_property": ["Our DFT code, r²SCAN single point with Bader charges (30 atoms, 147 k-points): 20 s on 16 vCPUs (AMD EPYC)."]}}